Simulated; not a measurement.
{"formula": "K2BaHgSb2", "space_group": "Pmc2_1", "property": "orbital make-up of the electronic states", "method": {"name": "r²SCAN+rVV10, with Löwdin's projections of the states", "program": "our DFT code", "known_error": "In our tests on 61 crystals, our DFT code and VASP agreed within 0.05 eV on a centre and 1 point on a share nine times in ten, but another choice of orbitals often changes a share by 10 to 60% of itself, and typically moves a centre by 0.1 eV, or by 0.3 for an early metal's d and 0.7 for a metal's p."}, "notes": ["Our DFT code projects the states on free atoms' orbitals, made orthogonal by Löwdin's method, and our own script averages over energy, so counts and shares are approximate.", "A shell's centre is the mean energy of the middle 80% of its filled states, over all its element's atoms, and its marks are the means around their 10% and 90% points. Its count includes its share of the bonds, so a formally empty shell has one too.", "Energies are from the valence-band top, and states are counted down to −17 eV. A shell may have gaps between its marks, so its centre is a mean and needn't be a level. Weight in a distant band can pull a mark far out, and the centre too.", "The shares of the highest filled and the lowest empty state are means over any states that are degenerate with them. Those within 0.3 eV can differ, since a flatter band nearby can outweigh that state.", "The rest of the states lies in shells that aren't named, such as most elements' outer s, or in no orbital, as between the atoms. At the lowest empty state it is so large that the named shells are a poor description. Most metals' empty p shells aren't projected on, so their neighbours' counts and shares take in part of that weight.", "The empty d shell of Ba is projected on for the shares, and not for the counts.", "The d shell of Ba is wide enough to take in part of the neighbours' states, so its weight in the filled states can be too high.", "These states are calculated without spin–orbit coupling, which would split Ba 5p, Hg 5d and Sb 5p, and could mix or swap the make-up of the band edges.", "The remaining notes are on the crystal's structure and ground state.", "With spin–orbit coupling a gap in r²SCAN+rVV10 is usually too narrow, so it needn't be nearer the real one than the gap without."], "caution": "Some of these results are doubtful; see the notes after them.", "structure": {"cell": {"a": 5.013, "b": 9.794, "c": 8.574}, "sites": [["K", "2a", 0, 0.1619, 0], ["K", "2b", 0.5, 0.0753, 0.3274], ["Ba", "2a", 0, 0.454, 0.3527], ["Hg", "2b", 0.5, 0.3226, 0.6898], ["Sb", "2a", 0, 0.1776, 0.6094], ["Sb", "2b", 0.5, 0.384, 0.0684]], "relaxed_in": "r²SCAN+rVV10", "starting_structure": "a calculated one, made by putting other elements into a structure from the Materials Project or the Crystallography Open Database and relaxing it with the learned potential PET-OMat"}, "values": {"filled_shells": {"K 3p": {"electrons_per_atom": 6.0, "centre_eV": -15.04, "lower_mark_eV": -15.4, "upper_mark_eV": -14.8}, "Ba 5p": {"electrons_per_atom": 6.0, "centre_eV": -13.42, "lower_mark_eV": -13.5, "upper_mark_eV": -13.1}, "Hg 5d": {"electrons_per_atom": 10.0, "centre_eV": -7.01, "lower_mark_eV": -7.5, "upper_mark_eV": -6.7}, "Sb 5s": {"electrons_per_atom": 1.8, "centre_eV": -8.46, "lower_mark_eV": -9.1, "upper_mark_eV": -5.9}, "Sb 5p": {"electrons_per_atom": 4.6, "centre_eV": -1.3, "lower_mark_eV": -3.6, "upper_mark_eV": -0.6}}, "shares_within_0.3_eV_of_the_valence_band_top_percent": {"Sb 5p": 86, "Ba 5d": 7, "Hg 5d": 2, "the rest": 5}, "shares_within_0.3_eV_of_the_conduction_band_bottom_percent": {"Sb 5p": 40, "Sb 5s": 12, "Ba 5d": 10, "Hg 5d": 1, "the rest": 38}, "shares_of_the_highest_filled_state_percent": {"Sb 5p": 92, "Ba 5d": 2, "Hg 5d": 2, "the rest": 4}, "shares_of_the_lowest_empty_state_percent": {"Sb 5p": 30, "Sb 5s": 17, "Ba 5d": 7, "Hg 5d": 1, "the rest": 45}}, "ground_state": {"method": "r²SCAN+rVV10", "program": "our DFT code", "energy_above_hull_meV_per_atom": 0, "magnetic_order": "none"}, "notes_on_the_results": {"notes": ["The highest energy at which K 3p holds most of the states is −14.71 eV, and the next band begins 1.05 eV above that. The highest energy at which Ba 5p holds most of the states is −13.21 eV, and the next band begins 3.90 eV above that.", "At the conduction-band bottom the band is so light that few k-points lie near it, so the shares within 0.3 eV of it may be off by 10 points.", "The remaining notes are on the crystal's structure and ground state.", "In r²SCAN+rVV10, a gap as narrow as this crystal's is often half the real one, or less."]}, "run_times": {"this_property": ["Our DFT code, r²SCAN+rVV10 single point with density of states, 2 runs (12 atoms, 72 k-points, 462-point k-mesh for the density of states): 55 to 90 s each on 16 vCPUs.", "Of these, the runs added for the analysis of the shells (methods run: r²SCAN+rVV10) used 24 vCPU-minutes.", "Of these, the runs added for the analysis of the band edges (methods run: r²SCAN+rVV10) used 15 vCPU-minutes.", "A calculation may also rest on runs that weren't added for it."]}}